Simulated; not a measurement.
{"case": "O as an interstitial at the interface of Sc₃Si₅(11-20) on Si(001)", "method": "The results below are calculated by density functional theory, and not measured. Each follows the name of its functional. The learned potential PET-MAD relaxed 314 starting structures. From its lowest, the roomiest holes, forms found in other regions and displacements of the best, r²SCAN in our DFT code (PAW, 500 eV, Gaussian smearing of 0.1 eV) relaxed 32 to 0.02 eV/Å on a shifted 3×2 k-mesh, and gave the listed sites' values on 6×4. The slab has a dipole correction. Its two ends are held, at the distance that PET-MAD's relaxation or else the clean cell gave, unless r²SCAN's stress across it was over 0.3 GPa and so reset that. HSE06, also in our DFT code, ran on the whole cell at r²SCAN's structures. Its value is its difference from r²SCAN on 3×2, added to r²SCAN's. Taking that on 2×1 instead moves the energies and shifts that are given by up to 0.06 eV. For 4 of HSE06's sites our DFT code warned that a state with a gap or unpaired electrons might lie lower, which wasn't pursued. Band edges are the bulk crystal's in the same functional, placed in the cell by the potential at its atoms. For the lower density, only each region's lowest site, and any undistorted rival of a distorted one, were relaxed again by r²SCAN in a wider cell, with spin where they had it and values on 3×3. The meshes leave a change of under about 0.03 eV between the densities unresolved. A site has spin only where a moment is given. Nothing has spin–orbit coupling.", "check_against_measurements": "This method failed its check against measurements: r²SCAN missed 14 segregation and partition energies at silicides and germanides by 0.46 eV (root mean square), against 0.28 eV for guessing zero, though nearly all of those rest on one study each and about half weren't at equilibrium. Its shifts at the lowest site missed 22 measured changes in the effective barrier, mostly at unknown densities of dopant, by 0.26 eV, against 0.29 eV for guessing no change, and had the right sign for only 11 of the 15 that were 0.1 eV or more. No measurement tested the segregation energy from the semiconductor's interior, which site is lowest, the barriers themselves, or any value in HSE06 or at the lower density.", "numerical_checks": "In 24 cases at contacts, r²SCAN single points in VASP came within 0.08 eV of our DFT code's for one segregation energy each and any shift, and a finer k-mesh moved those by up to 0.04 eV. A longer search found no lower site for that energy but for a form of Se in Si that only a dense sheet can take. A slab thinner by a fifth moved four dopants' energies at one contact by up to 0.07 eV from the semiconductor's interior and 0.13 eV from the metal's.", "limits": "This is one ordered interface at 0 K, with one dopant atom in each cell. It has no steps, dislocations, vacancies, clusters or second phases, which can dominate a real sample, and nothing tests whether so much of the dopant would dissolve.", "interface": "Calculated figures here are r²SCAN's, unless another method is named. Sc₃Si₅ (AlB₂ type with ordered vacancies, space group P-62m, with a = 6.30 and c = 3.89 Å before straining) is laid with its (11-20) face on Si(001), and its [0 0 0 1] direction along the semiconductor's [1 −1 0]. The semiconductor has r²SCAN's own lattice, and the contact is strained to fit it, by −0.9% along that direction and +5.8% across it. That leaves it under a mean tension of 2.7 GPa, which a relaxed film lacks. That stress lowers a dopant's energy inside the contact by about 0.08 eV for each 5 Å³ that it adds, and does the opposite for one that shrinks the crystal. This orientation was picked because it fits a small cell, and needn't be the one in which a real film grows. The Si ends in a plane of 6 Si, with 1 bond between those atoms. The next plane has 4 Si, and the one over it 6 Sc. The bonds from the semiconductor to the contact, up to 1.2 times the sum of the covalent radii, are 12 Si–Sc of 2.97 to 3.13 Å and 8 Si–Si of 2.37 to 2.38 Å. The slab has 29 Å of the semiconductor under 17 Å of the contact. The contact's far face is held on the strained crystal's sites, and is bare. Hydrogen closes every bond of the semiconductor's far face. The learned potential PET-MAD searched over where each crystal ends and how the two lie, with single atoms of Sc and Si added or removed, and r²SCAN relaxed 10 of its lowest structures. The lowest of those was taken. Short anneals with that potential then found no lower arrangement of the same atoms. The search may have missed a lower structure, and kept only abrupt ones, so any mixing or further reaction of the two crystals is left out. The structure wasn't compared with a measured one.", "definitions": "The segregation energy is that of the cell with O on the lowest site found at the interface, less that with it on the lowest found in one side's interior, both as an interstitial. It is negative where the dopant prefers the interface, which reaches from about 2.7 Å under the boundary to 4.2 Å over it. The boundary is the height at which Si, below, meets Sc₃Si₅. The energies in sites count from that lowest site at the interface. Every cell is neutral and has one dopant, so in an interior too the dopants form a sheet. Its carriers can pass to the other side, 1 to 2 nm away, so that reference isn't a bulk crystal's at a set Fermi level. The shift is the doped cell's barrier for electrons less the clean cell's, from the electrostatic potential at the deep atoms of each side, so that it includes any band bending in the first 1 to 2 nm. The barrier for holes changes by as much the other way. A barrier lies between the Fermi level and a band edge of bulk Si, and is negative where the Fermi level is in that band. O was also tried in place of Sc or Si, with DFT only where the potential put that near the lowest. Sites that replace different atoms are compared at the chemical potentials that the crystals Si and Sc₃Si₅ set.", "warnings": ["Some of these results are doubtful; see the notes after them."], "dopant_density_in_1e14_per_cm2": 1.12, "segregation_energy_eV": {"from the interior of Si": {"r2SCAN": -1.5, "HSE06": -1.45}, "from the interior of Sc₃Si₅": {"r2SCAN": -1.02, "HSE06": -1.08}}, "electron_barrier_shift_eV": {"r2SCAN": -0.01, "HSE06": -0.02}, "lowest_site_at_the_interface": {"relaxed_in": "r2SCAN", "place": "the interface", "sort": "as an interstitial", "height_over_the_boundary_A": 0.5, "neighbours": "1 Si at 1.65 Å and 2 Sc at 2.11 Å"}, "partition_energy_eV": {"inside Sc₃Si₅ less inside Si": {"r2SCAN": -0.47, "HSE06": -0.37}}, "barriers_eV": {"r2SCAN": {"clean": {"for electrons": 0.06, "for holes": 0.71}, "doped": {"for electrons": 0.05, "for holes": 0.72}}, "HSE06": {"clean": {"for electrons": 0.14, "for holes": 1.01}, "doped": {"for electrons": 0.12, "for holes": 1.03}}}, "at_a_lower_density_in_r2SCAN": {"dopant_density_in_1e14_per_cm2": 0.56, "segregation_energy_eV": {"from the interior of Si": -1.41, "from the interior of Sc₃Si₅": -1.0}, "electron_barrier_shift_eV": 0.01, "neighbours_at_the_interface": "1 Si at 1.65 Å and 2 Sc at 2.10 Å"}, "over_all_sorts_of_site_in_r2SCAN": {"lowest_sort": {"at the interface": "as an interstitial", "inside Si": "as an interstitial", "inside Sc₃Si₅": "in place of Si"}, "segregation_energy_eV": {"from the interior of Si": -1.5, "from the interior of Sc₃Si₅": -0.92}, "electron_barrier_shift_eV": -0.01}, "sites": [{"relaxed_in": "r2SCAN", "place": "the interior of Si", "sort": "as an interstitial", "height_over_the_boundary_A": -16.7, "neighbours": "2 Si at 1.62 to 1.63 Å", "counts_as_the_interface": false, "energy_eV": {"r2SCAN": 1.57}}, {"relaxed_in": "r2SCAN", "place": "the interior of Si", "sort": "as an interstitial", "height_over_the_boundary_A": -15.2, "neighbours": "2 Si at 1.61 to 1.62 Å", "counts_as_the_interface": false, "energy_eV": {"r2SCAN": 1.5, "HSE06": 1.45}}, {"relaxed_in": "r2SCAN", "place": "the interface", "sort": "as an interstitial", "height_over_the_boundary_A": 0.5, "neighbours": "1 Si at 1.65 Å and 2 Sc at 2.11 Å", "counts_as_the_interface": true, "energy_eV": {"r2SCAN": 0.0, "HSE06": 0.0}, "electron_barrier_shift_eV": {"r2SCAN": -0.01, "HSE06": -0.02}}, {"relaxed_in": "r2SCAN", "place": "the interface", "sort": "as an interstitial", "height_over_the_boundary_A": 0.5, "neighbours": "1 Si at 1.65 Å and 2 Sc at 2.10 to 2.11 Å", "largest_move_of_another_atom_A": 0.9, "counts_as_the_interface": true, "energy_eV": {"r2SCAN": 0.01, "HSE06": -0.06}, "electron_barrier_shift_eV": {"r2SCAN": 0.07, "HSE06": 0.1}}, {"relaxed_in": "r2SCAN", "place": "the interface", "sort": "as an interstitial", "height_over_the_boundary_A": 0.7, "neighbours": "1 Si at 1.69 Å and 2 Sc at 2.10 Å", "largest_move_of_another_atom_A": 0.9, "counts_as_the_interface": true, "energy_eV": {"r2SCAN": 0.41}, "electron_barrier_shift_eV": {"r2SCAN": 0.12}}, {"relaxed_in": "r2SCAN", "place": "the interface", "sort": "as an interstitial", "height_over_the_boundary_A": 1.1, "neighbours": "1 Si at 1.68 Å and 2 Sc at 2.11 Å", "largest_move_of_another_atom_A": 1.2, "counts_as_the_interface": true, "energy_eV": {"r2SCAN": 0.37}, "electron_barrier_shift_eV": {"r2SCAN": 0.19}}, {"relaxed_in": "r2SCAN", "place": "the interior of Sc₃Si₅", "sort": "as an interstitial", "height_over_the_boundary_A": 8.5, "neighbours": "1 Si at 1.70 Å and 3 Sc at 2.18 to 2.29 Å", "counts_as_the_interface": false, "energy_eV": {"r2SCAN": 1.02, "HSE06": 1.08}}, {"relaxed_in": "r2SCAN", "place": "the interior of Sc₃Si₅", "sort": "in place of Si", "height_over_the_boundary_A": 9.2, "neighbours": "1 Si at 1.72 Å and 3 Sc at 2.10 to 2.44 Å", "replaces_atom": 213, "moved_off_that_site_A": 2.3, "largest_move_of_another_atom_A": 1.0, "counts_as_the_interface": false, "energy_eV": {"r2SCAN": 0.92}}], "change_in_an_electrons_potential_energy": {"about": "In r²SCAN, with the dopant on that lowest site: the median over the other atoms in slices of 4 Å, against the deep atoms of Si.", "height_over_the_boundary_A": [-29, -27, -22, -18, -14, -10, -6, -2, 2, 6, 10, 14, 17], "eV": [0.0, 0.0, 0.0, 0.0, 0.0, 0.0, 0.0, -0.01, -0.02, 0.0, 0.01, 0.01, 0.01]}, "structures": {"about": "Cartesian positions in Å, both relaxed in r²SCAN. The doped one has the lowest site at the interface, and began from PET-MAD's relaxed structure. Atoms count from 1.", "cell": [[7.6993, 0.0, 0.0], [0.0, 11.5489, 0.0], [0.0, 0.0, 61.4403]], "boundary_z": 37.01, "held_atoms": [1, 2, 9, 10, 17, 18, 25, 26, 33, 34, 41, 42, 49, 50, 51, 52, 53, 54, 55, 56, 57, 58, 59, 60, 203, 204, 205, 206, 207, 208, 231, 232, 233, 234, 235, 236], "clean": ["Si 1.612 9.623 7.817", "Si 1.960 11.547 9.103", "Si 3.880 7.698 10.462", "Si 3.843 9.622 11.823", "Si 5.769 5.773 13.184", "Si 5.771 7.698 14.546", "Si 7.696 3.849 15.907", "Si 7.696 5.773 17.268", "Si 1.611 1.923 7.817", "Si 1.960 3.848 9.103", "Si 3.880 11.547 10.463", "Si 3.843 1.923 11.823", "Si 5.768 9.623 13.184", "Si 5.771 11.548 14.545", "Si 7.696 7.698 15.907", "Si 7.696 9.623 17.268", "Si 1.612 5.772 7.815", "Si 1.960 7.697 9.101", "Si 3.880 3.848 10.462", "Si 3.844 5.773 11.822", "Si 5.768 1.924 13.184", "Si 5.771 3.849 14.545", "Si 7.696 11.548 15.907", "Si 7.696 1.924 17.268", "Si 5.461 9.623 7.817", "Si 5.809 11.547 9.104", "Si 0.031 7.698 10.462", "Si 7.694 9.623 11.823", "Si 1.919 5.773 13.184", "Si 1.922 7.698 14.546", "Si 3.846 3.849 15.907", "Si 3.847 5.773 17.270", "Si 5.461 1.923 7.818", "Si 5.810 3.848 9.103", "Si 0.031 11.548 10.463", "Si 7.693 1.924 11.823", "Si 1.919 9.623 13.184", "Si 1.922 11.548 14.546", "Si 3.846 7.698 15.908", "Si 3.847 9.623 17.269", "Si 5.461 5.773 7.819", "Si 5.810 7.699 9.102", "Si 0.031 3.848 10.463", "Si 7.693 5.774 11.823", "Si 1.919 1.924 13.184", "Si 1.922 3.849 14.545", "Si 3.846 11.548 15.908", "Si 3.847 1.924 17.270", "H 0.139 9.620 7.616", "H 2.179 9.625 6.444", "H 0.138 1.923 7.613", "H 2.178 1.923 6.444", "H 0.140 5.771 7.607", "H 2.183 5.771 6.444", "H 6.030 9.625 6.444", "H 3.989 9.624 7.611", "H 3.988 1.925 7.616", "H 6.027 1.922 6.444", "H 6.025 5.771 6.445", "H 3.988 5.775 7.619", "Si 1.921 1.924 18.631", "Si 1.921 3.849 19.993", "Si 3.847 11.548 21.353", "Si 3.847 1.924 22.714", "Si 5.771 9.623 24.077", "Si 5.768 11.547 25.440", "Si 7.697 7.697 26.792", "Si 7.697 9.624 28.146", "Si 1.915 5.775 29.522", "Si 1.898 7.696 30.891", "Si 3.847 3.857 32.232", "Si 1.921 5.773 18.631", "Si 1.922 7.698 19.992", "Si 3.847 3.849 21.352", "Si 3.847 5.773 22.714", "Si 5.769 1.923 24.079", "Si 5.769 3.849 25.440", "Si 7.697 0.002 26.793", "Si 7.697 1.924 28.158", "Si 1.897 9.624 29.532", "Si 1.901 0.002 30.892", "Si 3.847 7.711 32.206", "Si 1.921 9.623 18.631", "Si 1.921 11.548 19.992", "Si 3.847 7.698 21.353", "Si 3.847 9.624 22.714", "Si 5.769 5.774 24.079", "Si 5.767 7.700 25.440", "Si 7.697 3.848 26.797", "Si 7.697 5.775 28.154", "Si 1.920 1.922 29.522", "Si 1.921 3.849 30.879", "Si 3.847 11.531 32.213", "Si 5.772 1.924 18.631", "Si 5.773 3.849 19.993", "Si 7.697 11.548 21.355", "Si 7.697 1.923 22.720", "Si 1.924 9.623 24.077", "Si 1.926 11.547 25.440", "Si 3.847 7.705 26.812", "Si 3.847 9.624 28.191", "Si 5.779 5.775 29.522", "Si 5.795 7.696 30.891", "Si 7.696 3.840 32.241", "Si 5.772 5.773 18.631", "Si 5.772 7.698 19.992", "Si 7.697 3.849 21.358", "Si 7.697 5.775 22.720", "Si 1.926 1.923 24.079", "Si 1.925 3.849 25.440", "Si 3.847 11.541 26.810", "Si 3.847 1.920 28.165", "Si 5.797 9.624 29.532", "Si 5.793 0.002 30.892", "Si 7.696 7.661 32.301", "Si 5.772 9.623 18.631", "Si 5.772 11.548 19.992", "Si 7.697 7.698 21.355", "Si 7.697 9.623 22.717", "Si 1.925 5.774 24.079", "Si 1.927 7.700 25.440", "Si 3.847 3.849 26.807", "Si 3.847 5.777 28.168", "Si 5.774 1.922 29.522", "Si 5.773 3.849 30.879", "Si 7.696 0.042 32.299", "Si 3.846 5.809 33.565", "Si 5.703 2.028 34.978", "Si 5.066 3.852 36.390", "Si 7.696 0.201 37.576", "Si 3.847 9.616 33.587", "Si 5.723 5.667 34.976", "Si 5.811 7.656 36.257", "Si 3.846 1.902 33.548", "Si 5.766 9.623 34.952", "Si 5.719 0.039 36.260", "Si 7.696 7.516 37.722", "Si 7.696 5.704 33.667", "Si 1.990 2.028 34.978", "Si 2.627 3.852 36.390", "Si 3.846 0.170 37.734", "Si 7.696 9.631 33.609", "Si 1.970 5.667 34.976", "Si 1.881 7.657 36.257", "Si 7.696 1.983 33.689", "Si 1.927 9.623 34.952", "Si 1.974 0.039 36.260", "Si 3.846 7.515 37.580", "Sc 5.730 5.645 38.665", "Sc 5.792 2.062 38.659", "Sc 5.774 9.625 38.505", "Si 7.696 8.463 40.031", "Si 7.696 11.102 39.849", "Si 7.696 3.878 39.493", "Si 7.696 1.880 40.725", "Si 7.696 5.928 40.666", "Sc 5.781 0.092 41.779", "Sc 5.760 7.609 41.782", "Sc 5.772 3.851 41.670", "Si 7.696 2.369 43.061", "Si 7.696 5.395 43.002", "Si 7.696 9.623 42.428", "Si 7.696 7.673 43.831", "Si 7.696 0.046 43.830", "Sc 1.963 5.645 38.665", "Sc 1.901 2.062 38.659", "Sc 1.918 9.625 38.506", "Si 3.846 8.142 39.850", "Si 3.846 10.765 40.042", "Si 3.846 3.824 39.543", "Si 3.846 1.756 40.666", "Si 3.846 5.828 40.740", "Sc 1.912 0.092 41.779", "Sc 1.932 7.609 41.782", "Sc 1.921 3.851 41.670", "Si 3.846 2.286 42.998", "Si 3.846 5.348 43.068", "Si 3.846 9.626 42.438", "Si 3.846 7.661 43.840", "Si 3.846 0.022 43.839", "Sc 5.782 5.914 44.964", "Sc 5.764 1.788 44.961", "Sc 5.775 9.625 44.739", "Si 7.696 8.082 46.165", "Si 7.696 11.174 46.166", "Si 7.696 3.846 45.509", "Si 7.696 1.919 46.977", "Si 7.696 5.784 46.978", "Sc 5.770 0.152 48.126", "Sc 5.772 7.549 48.126", "Sc 5.769 3.851 47.872", "Si 7.696 2.297 49.312", "Si 7.696 5.402 49.315", "Si 7.696 9.626 48.685", "Si 7.696 7.701 50.164", "Si 7.696 -0.001 50.164", "Sc 5.771 5.949 51.251", "Sc 5.772 1.751 51.251", "Sc 5.772 9.624 51.050", "Si 7.696 8.220 52.550", "Si 7.696 11.029 52.549", "Si 7.696 3.850 51.865", "Si 7.696 1.890 53.252", "Si 7.696 5.809 53.252", "Sc 5.771 0.134 54.376", "Sc 5.771 7.565 54.376", "Sc 5.771 3.849 54.126", "Si 7.696 9.624 54.940", "Sc 1.911 5.914 44.963", "Sc 1.928 1.788 44.961", "Sc 1.917 9.625 44.739", "Si 3.846 8.094 46.174", "Si 3.846 11.153 46.172", "Si 3.846 3.856 45.514", "Si 3.846 1.911 46.975", "Si 3.846 5.789 46.975", "Sc 1.922 0.152 48.126", "Sc 1.920 7.549 48.126", "Sc 1.924 3.851 47.872", "Si 3.846 2.293 49.312", "Si 3.847 5.407 49.311", "Si 3.846 9.624 48.685", "Si 3.846 7.702 50.164", "Si 3.846 -0.002 50.165", "Sc 1.922 5.949 51.251", "Sc 1.921 1.751 51.251", "Sc 1.921 9.624 51.050", "Si 3.847 8.220 52.549", "Si 3.847 11.027 52.550", "Si 3.847 3.849 51.864", "Si 3.846 1.890 53.252", "Si 3.846 5.809 53.252", "Sc 1.922 0.134 54.376", "Sc 1.922 7.565 54.376", "Sc 1.922 3.849 54.126", "Si 3.846 9.624 54.940"], "doped": ["Si 1.612 9.623 7.672", "Si 1.960 11.547 8.958", "Si 3.879 7.698 10.316", "Si 3.839 9.622 11.677", "Si 5.763 5.774 13.037", "Si 5.763 7.699 14.399", "Si 7.687 3.850 15.759", "Si 7.684 5.774 17.121", "Si 1.611 1.923 7.672", "Si 1.960 3.848 8.957", "Si 3.879 11.548 10.318", "Si 3.839 1.924 11.677", "Si 5.763 9.623 13.037", "Si 5.763 11.548 14.398", "Si 7.687 7.699 15.760", "Si 7.685 9.624 17.121", "Si 1.612 5.772 7.670", "Si 1.960 7.697 8.956", "Si 3.880 3.848 10.317", "Si 3.840 5.773 11.676", "Si 5.763 1.924 13.038", "Si 5.763 3.849 14.398", "Si 7.687 11.548 15.760", "Si 7.684 1.925 17.120", "Si 5.461 9.623 7.671", "Si 5.809 11.547 8.959", "Si 0.030 7.699 10.316", "Si 7.689 9.623 11.677", "Si 1.914 5.774 13.037", "Si 1.914 7.699 14.399", "Si 3.838 3.850 15.760", "Si 3.835 5.774 17.122", "Si 5.461 1.923 7.673", "Si 5.810 3.848 8.958", "Si 0.030 11.548 10.317", "Si 7.689 1.924 11.677", "Si 1.914 9.623 13.038", "Si 1.914 11.548 14.399", "Si 3.838 7.699 15.761", "Si 3.835 9.624 17.122", "Si 5.461 5.773 7.674", "Si 5.810 7.699 8.957", "Si 0.030 3.849 10.317", "Si 7.689 5.774 11.677", "Si 1.914 1.924 13.038", "Si 1.914 3.849 14.399", "Si 3.838 11.549 15.761", "Si 3.835 1.925 17.122", "H 0.139 9.620 7.471", "H 2.179 9.625 6.299", "H 0.138 1.923 7.468", "H 2.178 1.923 6.299", "H 0.140 5.771 7.462", "H 2.183 5.771 6.299", "H 6.030 9.625 6.299", "H 3.989 9.624 7.466", "H 3.988 1.925 7.471", "H 6.027 1.922 6.299", "H 6.025 5.771 6.300", "H 3.988 5.775 7.474", "Si 1.909 1.925 18.482", "Si 1.906 3.850 19.843", "Si 3.830 11.551 21.204", "Si 3.828 1.928 22.564", "Si 5.750 9.626 23.925", "Si 5.745 11.552 25.285", "Si 7.671 7.697 26.637", "Si 7.665 9.626 27.982", "Si 1.889 5.785 29.374", "Si 1.869 7.720 30.727", "Si 3.807 3.856 32.077", "Si 1.909 5.775 18.482", "Si 1.906 7.699 19.844", "Si 3.830 3.850 21.202", "Si 3.828 5.773 22.564", "Si 5.749 1.929 23.928", "Si 5.748 3.851 25.294", "Si 7.671 0.008 26.638", "Si 7.670 1.924 28.012", "Si 1.869 9.627 29.352", "Si 1.871 -0.016 30.728", "Si 3.808 7.749 32.047", "Si 1.909 9.624 18.483", "Si 1.906 11.550 19.844", "Si 3.830 7.699 21.205", "Si 3.828 9.625 22.564", "Si 5.749 5.773 23.928", "Si 5.745 7.699 25.284", "Si 7.674 3.851 26.653", "Si 7.669 5.780 28.008", "Si 1.892 1.919 29.375", "Si 1.886 3.852 30.722", "Si 3.808 11.506 32.053", "Si 5.760 1.925 18.483", "Si 5.758 3.850 19.844", "Si 7.681 11.551 21.208", "Si 7.679 1.926 22.571", "Si 1.904 9.626 23.928", "Si 1.905 11.551 25.290", "Si 3.827 7.705 26.658", "Si 3.827 9.626 28.029", "Si 5.753 5.783 29.383", "Si 5.770 7.710 30.748", "Si 7.672 3.846 32.099", "Si 5.760 5.775 18.483", "Si 5.757 7.699 19.845", "Si 7.681 3.850 21.208", "Si 7.679 5.775 22.571", "Si 1.906 1.928 23.931", "Si 1.904 3.851 25.296", "Si 3.827 11.547 26.657", "Si 3.824 1.921 28.021", "Si 5.772 9.628 29.377", "Si 5.769 -0.005 30.751", "Si 7.681 7.688 32.151", "Si 5.760 9.624 18.484", "Si 5.757 11.550 19.845", "Si 7.681 7.699 21.207", "Si 7.679 9.625 22.568", "Si 1.906 5.774 23.931", "Si 1.905 7.701 25.290", "Si 3.826 3.852 26.664", "Si 3.824 5.782 28.023", "Si 5.751 1.921 29.384", "Si 5.745 3.852 30.738", "Si 7.681 0.021 32.150", "Si 3.772 5.839 33.372", "Si 5.660 1.930 34.742", "Si 4.964 3.854 35.925", "Si 7.684 0.238 37.542", "Si 3.825 9.623 33.481", "Si 5.672 5.773 34.737", "Si 5.778 7.652 36.178", "Si 3.771 1.875 33.367", "Si 5.751 9.628 34.860", "Si 5.724 0.051 36.186", "Si 7.686 7.469 37.620", "Si 7.680 5.733 33.503", "Si 1.949 2.005 34.854", "Si 2.548 3.857 36.247", "Si 3.852 0.215 37.648", "Si 7.682 9.632 33.504", "Si 1.937 5.699 34.846", "Si 1.897 7.656 36.184", "Si 7.680 1.964 33.520", "Si 1.911 9.627 34.867", "Si 1.946 0.046 36.190", "Si 3.854 7.467 37.553", "Sc 5.787 5.525 38.666", "Sc 5.823 2.182 38.663", "Sc 5.781 9.620 38.465", "Si 7.705 8.372 39.934", "Si 7.706 11.055 39.822", "Si 7.796 3.870 39.604", "Si 7.728 1.835 40.734", "Si 7.730 5.928 40.703", "Sc 5.794 0.079 41.759", "Sc 5.777 7.620 41.763", "Sc 5.789 3.848 41.690", "Si 7.709 2.319 43.063", "Si 7.710 5.409 43.031", "Si 7.707 9.620 42.392", "Si 7.707 7.686 43.829", "Si 7.706 0.017 43.831", "Sc 1.980 5.627 38.665", "Sc 1.939 2.073 38.659", "Sc 1.925 9.623 38.461", "Si 3.857 8.190 39.828", "Si 3.855 10.843 39.952", "Si 3.806 3.832 39.644", "Si 3.857 1.751 40.694", "Si 3.857 5.873 40.744", "Sc 1.927 0.059 41.770", "Sc 1.945 7.640 41.770", "Sc 1.942 3.848 41.737", "Si 3.862 2.261 43.018", "Si 3.861 5.388 43.066", "Si 3.863 9.627 42.402", "Si 3.861 7.683 43.839", "Si 3.861 0.003 43.840", "Sc 5.789 5.926 44.968", "Sc 5.779 1.772 44.965", "Sc 5.786 9.622 44.739", "Si 7.705 8.087 46.169", "Si 7.705 11.161 46.171", "Si 7.708 3.845 45.515", "Si 7.705 1.912 46.978", "Si 7.705 5.786 46.979", "Sc 5.778 0.147 48.129", "Sc 5.780 7.550 48.129", "Sc 5.777 3.849 47.870", "Si 7.702 2.294 49.313", "Si 7.702 5.405 49.314", "Si 7.702 9.623 48.688", "Si 7.700 7.700 50.167", "Si 7.701 -0.003 50.166", "Sc 5.774 5.949 51.253", "Sc 5.775 1.749 51.252", "Sc 5.775 9.623 51.054", "Si 7.698 8.221 52.552", "Si 7.698 11.028 52.550", "Si 7.699 3.850 51.865", "Si 7.696 1.890 53.252", "Si 7.696 5.809 53.252", "Sc 5.771 0.134 54.376", "Sc 5.771 7.565 54.376", "Sc 5.771 3.849 54.126", "Si 7.696 9.624 54.940", "Sc 1.927 5.928 44.972", "Sc 1.937 1.769 44.968", "Sc 1.928 9.623 44.740", "Si 3.856 8.099 46.176", "Si 3.857 11.141 46.177", "Si 3.856 3.852 45.522", "Si 3.856 1.904 46.976", "Si 3.856 5.790 46.978", "Sc 1.929 0.148 48.129", "Sc 1.927 7.549 48.129", "Sc 1.931 3.849 47.869", "Si 3.852 2.289 49.311", "Si 3.852 5.406 49.313", "Si 3.853 9.623 48.688", "Si 3.851 7.701 50.166", "Si 3.851 -0.004 50.167", "Sc 1.925 5.949 51.253", "Sc 1.925 1.749 51.252", "Sc 1.924 9.623 51.053", "Si 3.848 8.219 52.550", "Si 3.848 11.026 52.552", "Si 3.849 3.849 51.865", "Si 3.847 1.890 53.252", "Si 3.847 5.809 53.252", "Sc 1.922 0.134 54.376", "Sc 1.922 7.565 54.376", "Sc 1.922 3.849 54.126", "Si 3.847 9.624 54.940", "O 5.739 3.855 37.384"]}, "notes_on_the_results": {"warnings": ["HSE06 puts another of the sites 0.06 eV under r²SCAN's lowest, which the main values keep.", "Inside Sc₃Si₅, r²SCAN puts O 0.11 eV lower in place of Si, so the main value from there isn't counted from its lowest site."]}, "run_times": ["r²SCAN relaxation in our DFT code, 43 runs (236 to 237 atoms): 265 to 1,816 s each on 16 vCPUs (AMD EPYC).", "search of the dopant's sites with the learned potential PET-MAD (236 atoms): 1,362 s on 16 vCPUs (AMD EPYC).", "r²SCAN single point in our DFT code, 13 runs (2 to 237 atoms): 3 to 722 s each on 16 vCPUs (AMD EPYC).", "r²SCAN single point in our DFT code, 13 runs (236 to 473 atoms): 194 to 894 s each on 32 vCPUs (AMD EPYC).", "run in our DFT code that needed a larger machine (237 atoms): 369 s on 16 vCPUs (AMD EPYC).", "HSE06 single point in our DFT code, 9 runs (236 to 237 atoms): 118 to 415 s each on 32 vCPUs (AMD EPYC).", "HSE06 single point in our DFT code (236 atoms): 242 s on 16 vCPUs (AMD EPYC).", "r²SCAN relaxation in our DFT code, 5 runs (472 to 473 atoms): 457 to 1,450 s each on 32 vCPUs (AMD EPYC).", "r²SCAN band edges of a bulk crystal in our DFT code, 2 runs (2 atoms): 5 s each on 16 vCPUs (AMD EPYC).", "HSE06 band edges of a bulk crystal in our DFT code (2 atoms): 7 s on 16 vCPUs (AMD EPYC)."]}